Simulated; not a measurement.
{"formula": "BaCo2Al3", "space_group": "Cmcm", "property": "plasma frequency and Fermi velocity", "method": {"name": "r²SCAN", "program": "The DFT code and BoltzTraP2 26.3.1", "known_error": "In our tests on 28 metals, its plasma frequencies missed the measured ones by 13% in the median and were mostly too high, most of all in the magnets Fe and FeSn, at 1.7 and 2.6 times the measured."}, "notes": ["BoltzTraP2 interpolated the bands from 4104 irreducible k-points. The sums over the Fermi surface are at 300 K, without spin–orbit coupling. The plasma frequency is Drude's, unscreened. All electrons are taken to have one mean free path λ, which isn't calculated. Correlations that make electrons heavier are left out.", "These are the figures of the magnetic order that is given, and can change much with that order.", "The remaining notes are on the crystal's structure and ground state.", "r²SCAN puts the magnetic metals Cr, Fe and Co too low in energy beside many of their compounds, so one that has been made can seem unstable, most of all where that element is among its competing phases.", "r²SCAN can give a metal moments that are too large, or that the real one lacks, and can choose the wrong order."], "structure": {"cell": {"a": 10.829, "b": 8.046, "c": 5.029}, "sites": [["Ba", "4c", 0, 0.1436, 0.25], ["Co", "8e", 0.3043, 0, 0], ["Al", "4c", 0, 0.5665, 0.25], ["Al", "8g", 0.2055, 0.7689, 0.25]], "relaxed_in": "r²SCAN", "starting_structure": "a calculated one from the Alexandria database"}, "values": {"plasma_frequency_eV": 1.88, "rms_fermi_velocity_1e5_m_per_s": 2.12, "resistivity_times_mean_free_path_1e-16_ohm_m2": 31.1, "lowest_plasma_frequency_eV": 1.72, "highest_plasma_frequency_eV": 2.02, "resistivity_times_mean_free_path_along_best_axis_1e-16_ohm_m2": 27.6, "resistivity_times_mean_free_path_along_worst_axis_1e-16_ohm_m2": 35.8}, "ground_state": {"method": "r²SCAN", "program": "dft", "energy_above_hull_meV_per_atom": 151, "magnetic_order": "antiferromagnetic"}, "notes_on_the_results": {"notes": ["The plasma frequency is 2.02 eV along b, 1.89 along c and 1.72 along a, with a root mean square of 1.88. On their own k-mesh, these sums have 0.55 states per eV and atom at the Fermi level.", "The resistivity times λ is 27.6 × 10⁻¹⁶ Ω m² along b, 31.0 along c and 35.8 along a, with a harmonic mean of 31.1."]}, "run_times": {"this_property": ["r²SCAN single point with band energies, 25 runs (24 atoms, 216 k-points, spin-polarised): from 22 s (bands at 40 k-points) to 3.8 min (bands at 320 k-points) on 16 vCPUs, summing to 43 min.", "BoltzTraP2, band interpolation and Boltzmann transport, 5 runs (24 atoms, 16 bands): from 4 s (40 irreducible k-points) to 15 s (1,506 irreducible k-points) on 4 vCPUs (AMD EPYC), summing to 35 s.", "BoltzTraP2, band interpolation and Boltzmann transport (24 atoms, 16 bands, 4,104 irreducible k-points): 64 s on 32 vCPUs (Intel Xeon).", "Together these used 12 vCPU-hours."]}}